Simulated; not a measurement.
{"formula": "Mg6AuBi2", "space_group": "P-62m", "property": "electric field gradients and quadrupole couplings", "method": {"name": "r²SCAN", "program": "dft", "known_error": "These runs use's own PAW data, which differ from the ground state's."}, "notes": ["Spin–orbit coupling is left out, which can move the gradients at and beside Au and Bi. In our tests it moved some heavy elements' by next to nothing, and Bi's in Bi₂Se₃ by over half."], "caution": "Some of these results are doubtful; see the notes after them.", "structure": {"cell": {"a": 7.615, "c": 4.187}, "sites": [["Mg", "3f", 0.3662, 0, 0], ["Mg", "3g", 0.7643, 0, 0.5], ["Au", "1a", 0, 0, 0], ["Bi", "2d", "1/3", "2/3", 0.5]], "relaxed_in": "r²SCAN", "starting_structure": "a calculated one from the Alexandria database"}, "values": {"sites": {"Mg1": {"Vzz_1e21_V_per_m2": -1.14, "asymmetry": 0.08, "isotope": "25Mg", "quadrupole_coupling_size_MHz": 5.49, "highest_NQR_line_MHz": 1.65}, "Mg2": {"Vzz_1e21_V_per_m2": 0.79, "asymmetry": 0.26, "isotope": "25Mg", "quadrupole_coupling_size_MHz": 3.82, "highest_NQR_line_MHz": 1.13}, "Au": {"Vzz_1e21_V_per_m2": 21.7, "asymmetry": 0.0, "isotope": "197Au", "quadrupole_coupling_size_MHz": 287, "highest_NQR_line_MHz": 144}, "Bi": {"Vzz_1e21_V_per_m2": -3.19, "asymmetry": 0.0, "Vzz_axis": "along c", "isotope": "209Bi", "quadrupole_coupling_size_MHz": 32.5, "highest_NQR_line_MHz": 5.42}}}, "ground_state": {"method": "r²SCAN", "program": "dft", "energy_above_hull_meV_per_atom": 15, "magnetic_order": "none"}, "notes_on_the_results": {"notes": ["The gradients are for atoms at rest. Vzz is the tensor's principal value of largest size. A coupling is the size of eQVzz/h, for the isotope's tabulated quadrupole moment Q (Stone, IAEA, INDC(NDS)-0833, 2021, and for Bi arXiv:2503.19488). A site's number counts its element's sites in the structure's order.", "At Bi, a coarser mesh of k-points changes the gradient by 17%.", "By Löwdin's projections in the DFT code, Bi's p orbital along the axis of Vzz holds 1.63 electrons, and the two across it 1.62 each on average. These counts move charge from anions to cations, so they compare only between sites with like neighbours, and to about 0.03 electron. In our tests an imbalance of under 0.2 electron followed the gradient poorly.", "The gradient at Au is less sure than the known error says. Those of linear gold(I) were 11 to 38% too small, and those of square-planar gold(III) up to 1.9 mm/s off, most of all where the measured one is near zero.", "At Mg1, Mg2 and Au, a coarser mesh of k-points may change the gradient by up to a quarter, or by 0.04 × 10²¹ V/m² where it is small."]}, "run_times": {"this_property": ["r²SCAN single point with electric field gradients (9 atoms, 2,420 k-points): 75 s on 4 vCPUs (Intel Xeon).", "r²SCAN single point with electric field gradients on a coarser k-mesh as a check (9 atoms, 1,215 k-points): 54 s on 4 vCPUs (Intel Xeon).", "r²SCAN single point (9 atoms, 588 k-points): 37 s on 4 vCPUs (AMD EPYC).", "Together these used 11 vCPU-minutes."]}}